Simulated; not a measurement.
{"formula": "Ca3AlN3", "space_group": "Cmce", "property": "Bader charges", "method": {"name": "r²SCAN, with Bader's analysis of the density", "program": "our DFT code", "known_error": "In our tests on over 100 crystals, our DFT code's and VASP's mean charges of an element differed by 0.01 e in the median, and by about 0.3 e at most, in perchlorates, where our DFT code's match a calculation with all the electrons."}, "notes": ["Sites are numbered by element in the order of the structure's list, and are given only where an element's atoms differ by 0.05 e or more.", "A Bader charge is not an oxidation state: in a salt it's usually smaller, and in an alloy it also counts how the atoms share the space.", "Our own script averages the atoms' charges, and gives any maximum of the density on a bond between two like atoms of a non-metal or metalloid to those atoms.", "The remaining notes are on the crystal's structure and ground state.", "The gap in r²SCAN is typically 20 to 30% too narrow, by our tests."], "caution": "The crystal's structure or ground state is in some doubt; see the notes after the results.", "values": {"mean_charges_e": {"Ca": 1.41, "Al": 2.42, "N": -2.22}, "charges_of_unlike_sites_e": {"N1": -2.3, "N2": -2.18}, "mean_basin_volumes_Å3": {"Ca": 12.6, "Al": 3.9, "N": 19.3}}, "structure": {"cell": {"a": 14.91, "b": 5.514, "c": 9.682}, "sites": [["Ca", "8f", 0, 0.1288, 0.1615], ["Ca", "16g", 0.1814, 0.1458, 0.8645], ["Al", "8d", 0.4133, 0, 0], ["N", "8f", 0, 0.2034, 0.4074], ["N", "16g", 0.1567, 0.205, 0.6166]], "relaxed_in": "r²SCAN", "starting_structure": "a calculated one from the Alexandria database"}, "ground_state": {"method": "r²SCAN", "program": "our DFT code", "energy_above_hull_meV_per_atom": 54, "magnetic_order": "none"}, "notes_on_the_results": {"notes": ["The remaining notes are on the crystal's structure and ground state.", "The crystal lies 54 meV per atom above another structure of this formula, one from the Materials Project in space group P2_1/c."]}, "run_times": {"this_property": ["Our DFT code, r²SCAN single point with Bader charges (28 atoms, 120 k-points): 12 s on 16 vCPUs (AMD EPYC)."]}}